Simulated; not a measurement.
{"formula": "BiMg2VO6", "space_group": "Pnma", "property": "relaxed structure and ground state", "method": {"name": "revPBE", "program": "dft", "in_general": "The crystal is relaxed with density functional theory in a plane-wave PAW code, using revPBE, a GGA functional, with spin. DFT starts from a learned potential's guess (PET-MAD or PET-OMat) where that lies near the starting structure, and from the starting structure too where the guess goes far. A few collinear magnetic orders are tried wherever a moment survives, and the relaxation keeps the starting symmetry unless such an order lowers it. All this is at 0 K, for perfectly ordered crystals, without zero-point energy, spin–orbit coupling, a Hubbard U or long-range dispersion forces.", "caveats": ["Spin–orbit coupling, which is left out, may narrow this gap. In our tests on 266 insulators with bismuth, pooled over methods from PBE and r²SCAN to hybrids and G₀W₀, it took 0.45 eV off the gap in the median, and up to 1.7."]}, "values": {"volume_Å3_per_atom": 14.18, "density_g_per_cm3": 4.74, "formation_energy_eV_per_atom": -2.162, "band_gap_eV": 3.28, "least_direct_gap_eV": 3.31, "magnetic_order": "none"}, "structure": {"cell": {"a": 12.655, "b": 5.55, "c": 8.075}, "sites": [["Bi", "4c", 0.0884, 0.25, 0.0102], ["Mg", "4c", 0.4047, 0.25, 0.1874], ["Mg", "4c", 0.412, 0.25, 0.8016], ["V", "4c", 0.1993, 0.25, 0.4838], ["O", "4c", 0.2628, 0.25, 0.2988], ["O", "4c", 0.2897, 0.25, 0.6398], ["O", "8d", 0.0059, 0.5017, 0.8289], ["O", "8d", 0.1196, 0.5083, 0.4937]], "relaxed_in": "revPBE", "starting_structure": "a calculated one from the Materials Project", "before_relaxation": {"space_group": "Pnma", "cell": {"a": 12.492, "b": 5.525, "c": 8.015}, "sites": [["Bi", "4c", 0.0907, 0.25, 0.0127], ["Mg", "4c", 0.4052, 0.25, 0.1878], ["Mg", "4c", 0.4153, 0.25, 0.8012], ["V", "4c", 0.1984, 0.25, 0.4813], ["O", "4c", 0.2592, 0.25, 0.2892], ["O", "4c", 0.2935, 0.25, 0.6366], ["O", "8d", 0.0074, 0.5021, 0.8287], ["O", "8d", 0.1173, 0.5103, 0.4934]]}}, "notes_on_the_results": {"notes": ["Relaxed BiMg₂VO₆: space group Pnma, 40 atoms in the primitive cell, 14.18 Å³ per atom, 4.74 g/cm³", "Neighbours: Bi has 4 O (2 at 2.24 and 2 at 2.28 Å) [BiO₄, all to one side, with angles of 76 and 120°]. Mg1 and Mg2 have 5 O at 2.01 to 2.12 Å [MgO₅ square pyramid]. V has 4 O (2 at 1.70 and 2 at 1.75 Å) [VO₄ tetrahedron]. O1 and O2 have 1 V at 1.70 Å and 1 Mg at 2.01 to 2.03 Å. O3 has 2 Mg at 2.12 Å and 2 Bi at 2.24 and 2.28 Å. O4 has 1 V at 1.75 Å and 2 Mg at 2.08 and 2.09 Å. The shortest Mg–Mg distance is 3.12 Å, Bi–Mg 3.37 Å, Mg–V 3.44 Å, Bi–Bi 3.57 Å and Bi–V 3.87 Å.", "Formation energy: −2.162 eV per atom, from rhombohedral Bi (space group R-3m), hcp Mg (space group P6_3/mmc), bcc V (space group Im-3m) and O₂ molecules.", "Magnetism: no moments survive from a start with parallel spins.", "Band gap (revPBE): 3.28 eV, indirect, from Γ to the zone-boundary point k = (0, 0, 0.5). The least direct gap is 3.31 eV, at the zone-boundary point k = (0, 0, 0.5). Spin–orbit coupling, which is left out, may narrow this gap. In our tests on 266 insulators with bismuth, pooled over methods from PBE and r²SCAN to hybrids and G₀W₀, it took 0.45 eV off the gap in the median, and up to 1.7. Here k is in the reciprocal axes of the conventional cell."]}, "run_times": {"this_calculation": ["The learned potential PET-OMat, first guess at the structure, which DFT may not use (40 atoms): 9 s on 4 vCPUs (AMD EPYC).", "revPBE single point (40 atoms, 24 k-points, spin-polarised): 36 s on 4 vCPUs (AMD EPYC).", "revPBE single point (40 atoms, 105 k-points): 10 s on 16 vCPUs (AMD EPYC).", "revPBE relaxation (40 atoms, 24 k-points, 7 steps): 14 s on 16 vCPUs (AMD EPYC).", "revPBE single point with band energies, 2 runs (40 atoms, 16 k-points): 11 s (bands at 15 k-points) and 16 s (bands at 59 k-points) on 16 vCPUs (AMD EPYC).", "revPBE single point with band energies (40 atoms, 16 k-points, bands at 11 k-points): 22 s on 4 vCPUs (AMD EPYC).", "Together these used 18 vCPU-minutes."]}}